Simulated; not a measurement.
{"formula": "Cs2S2O6", "space_group": "P6_3mc", "property": "electric field gradients and quadrupole couplings", "method": {"name": "r²SCAN", "program": "dft", "known_error": "In our tests on 74 crystals, 83 quadrupole couplings of various elements lay typically 10% from the measured ones, and within 25% four times in five, though small ones can be far off."}, "notes": ["The gradients are for atoms at rest. Vzz is the tensor's principal value of largest size. A coupling is the size of eQVzz/h, for the isotope's tabulated quadrupole moment Q (Stone, IAEA, INDC(NDS)-0833, 2021). A site's number counts its element's sites in the structure's order.", "The remaining notes are on the crystal's structure and ground state.", "The gap in r²SCAN is typically 20 to 30% too narrow, by our tests."], "values": {"sites": {"Cs1": {"Vzz_1e21_V_per_m2": 7.02, "asymmetry": 0.0, "isotope": "133Cs", "quadrupole_coupling_size_MHz": 0.582, "highest_NQR_line_MHz": 0.125}, "Cs2": {"Vzz_1e21_V_per_m2": 4.38, "asymmetry": 0.0, "isotope": "133Cs", "quadrupole_coupling_size_MHz": 0.363, "highest_NQR_line_MHz": 0.078}, "S1": {"Vzz_1e21_V_per_m2": -0.107, "asymmetry": 0.0, "isotope": "33S", "quadrupole_coupling_size_MHz": 0.179, "highest_NQR_line_MHz": 0.09}, "S2": {"Vzz_1e21_V_per_m2": -0.68, "asymmetry": 0.0, "isotope": "33S", "quadrupole_coupling_size_MHz": 1.14, "highest_NQR_line_MHz": 0.569}, "O1": {"Vzz_1e21_V_per_m2": 12.0, "asymmetry": 0.24, "Vzz_axis": "towards a neighbouring S", "isotope": "17O", "quadrupole_coupling_size_MHz": 7.44, "highest_NQR_line_MHz": 2.21}, "O2": {"Vzz_1e21_V_per_m2": 11.8, "asymmetry": 0.3, "Vzz_axis": "towards a neighbouring S", "isotope": "17O", "quadrupole_coupling_size_MHz": 7.3, "highest_NQR_line_MHz": 2.15}}}, "structure": {"cell": {"a": 6.349, "c": 11.672}, "sites": [["Cs", "2a", 0, 0, 0], ["Cs", "2b", "1/3", "2/3", 0.2395], ["S", "2b", "1/3", "2/3", 0.7207], ["S", "2b", "1/3", "2/3", 0.9053], ["O", "6c", 0.2044, 0.7956, 0.6909], ["O", "6c", 0.4619, 0.5381, 0.9376]], "relaxed_in": "r²SCAN", "starting_structure": "a measured one from the Crystallography Open Database"}, "ground_state": {"method": "r²SCAN", "program": "dft", "energy_above_hull_meV_per_atom": 18, "magnetic_order": "none"}, "notes_on_the_results": {"notes": ["By Löwdin's projections, O1's p orbital along the axis of Vzz holds 1.44 electrons, and the two across it 1.75 each on average; O2's p orbital along the axis of Vzz holds 1.44 electrons, and the two across it 1.75 each on average. These counts move charge from anions to cations, so they compare only between sites with like neighbours, and to about 0.03 electron. In our tests such counts followed large changes of a gradient, but not always those of about 10%."]}, "run_times": {"this_property": ["r²SCAN single point with electric field gradients (20 atoms, 144 k-points): 21 s on 4 vCPUs (AMD EPYC).", "r²SCAN single point (20 atoms, 144 k-points): 32 s on 4 vCPUs (AMD EPYC).", "Together these used 3.5 vCPU-minutes."]}}